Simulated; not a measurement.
{"formula": "SiO2", "space_group": "P3_221", "property": "point defect", "of": {"defect": "Hf on Si's site"}, "method": {"name": "r²SCAN supercell at one k-point, searched from several starting structures in PBEsol, relaxed in VASP, given its energies by single points in our DFT code, corrected for its size, and set against HSE06's band edges, with VASP's changes of energy in a larger supercell of 162 atoms", "program": "VASP 6.6.1 for the supercells' structures, with our DFT code for their energies, our DFT code for the band edges and the permittivity, and pydefect 0.10.1 for the correction", "known_error": "This sort of defect wasn't checked systematically, but donors' levels deeper than 0.1 eV were 0.4 eV from measured ones on average, and anion vacancies' 0.6 eV; formation energies were 0.5 eV off for Schottky and Frenkel pairs, nearly all in halides, and a like calculation of neutral oxygen vacancies was 0.8 eV off; those tests had no larger supercell. All those tests but the oxygen vacancies' had VASP's energies for the supercells, and not our DFT code's. The cells weren't relaxed again in our DFT code, which would usually change the energies only slightly."}, "notes": ["Charges from +2 to −2 were calculated, in a supercell of 72 atoms whose images lie 9.8 Å apart. There, at one mean-value k-point, away from Γ, VASP relaxed 21 defect structures with PBEsol, and then, with r²SCAN, the best at each charge that the defect held. A relaxation stops, often at its first step in the second functional, once it is predicted to gain under 4 meV more in the first or 8 meV in the second, and that gain is counted. One that runs out of steps may have up to 50 meV left. The size correction (after Kumagai and Oba) uses a static permittivity of 4.4 to 4.6 by axis.", "O₂ is taken as no richer than at 1000 K and 1 bar, and all else is at 0 K.", "An electron that might trap itself beside it wasn't sought. Only the nearest neighbours are listed, so longer bonds may be left out. HSE06 often makes so wide a gap too narrow, by a few tenths of an eV or, in the widest, by over 2 eV, so levels may lie further from one edge or both than is given, and one just inside the true gap may be missed. The edges' error also passes into the formation energies of charged states, and of those with a shallow or localised carrier.", "The remaining notes are on the crystal's structure and ground state.", "The gap in r²SCAN is typically 20 to 30% too narrow, by our tests."], "caution": "Some of these results are doubtful; see the notes after them.", "values": {"host_band_gap_eV": 7.78, "stable_charges": [0, -2], "transition_levels": [{"charges": "0/-2", "above_valence_band_eV": 7.22, "below_conduction_band_eV": 0.55}], "formation_energy_with_fermi_level_at_valence_band_top_eV": {"0": 1.77, "-1": 9.54, "-2": 16.22}, "formation_energy_with_fermi_level_in_mid_gap_eV": 1.77, "growth_for_these_energies": {"favours_the_defect": "most", "chemical_potentials_from_elements_at_0_K_eV": {"Hf": -2.58, "Si": 0.0}, "in_equilibrium_with": ["solid HfSiO₄ from the Materials Project"]}}, "structure": {"cell": {"a": 4.923, "c": 5.418}, "sites": [["Si", "3a", 0.4693, 0, "2/3"], ["O", "6c", 0.1448, 0.7315, 0.5483]], "relaxed_in": "r²SCAN", "starting_structure": "a measured one from the Crystallography Open Database"}, "ground_state": {"method": "r²SCAN", "program": "our DFT code", "energy_above_hull_meV_per_atom": 0, "magnetic_order": "none"}, "notes_on_the_results": {"notes": ["Aligned by the mean electrostatic potential, HSE06's valence-band top lies 0.88 eV below r²SCAN's, and its conduction-band bottom 0.30 eV above r²SCAN's, whose gap is 6.60 eV with the supercell's settings. Unless it is said below, a deep level stays put while those edges move, so its depth changes by that edge's shift.", "The formation energies and levels are from single points in our DFT code with r²SCAN, at the same k-point, on the structures that VASP relaxed: the perfect cell's and the defect's at charges of +2, 0, −1 and −2, and also as the trapped hole distorts it. The elements' energies are our DFT code's too, as the chemical potentials are. The structures, the spins, the orbitals that decide which states count, the changes in the larger supercell and the relaxation that follows a capture are VASP's. So are r²SCAN's own gap and band edges above, and the energy by which the perfect crystal traps a carrier, which therefore compares only roughly with the energies here.", "With r²SCAN, VASP also relaxed the states that are stable or nearly so in a larger supercell, of 162 atoms whose images lie 13.8 Å apart, and corrected them likewise. That changed their energies by −0.02 eV at +1 with the hole trapped, −0.10 eV at 0, −0.08 eV at −1 and +0.14 eV at −2. The results include those changes, while the structures, the relaxation that follows a capture and any other state's energy are the first cell's. Counting from the valence-band top, the first cell alone gave (+1/0) at 0.91 eV; (0/−2) at 7.10 eV. Not all of that is settled. A still larger cell might move (0/−2) and the formation energy by up to as much again, either way.", "The level (0/−2) takes more than one electron at once (negative U), and there the charge −1 lies 0.54 eV higher.", "At a charge of 0, it has 4 O at 1.93 Å, where Si had 4 O at 1.61 Å. At a charge of −2, it has 4 O at 1.94 to 2.08 Å, where Si had 4 O at 1.61 Å, and lies 0.5 Å off the site, and one O atom has moved 1.7 Å off its site. At a charge of +1 the defect has the localised hole. 90% of its orbital is on one O. The O's bond to Si, of 1.60 Å, lengthens by 0.05 Å, and its bond to Hf, of 1.93 Å, lengthens by 0.83 Å. The angle between those two bonds opens from 132° to 144°.", "The following capture's numbers are only for information, and aren't settled, since the energy of one of its two charges isn't. At a charge of +1 the defect can capture an electron from the conduction-band bottom, which frees 6.95 eV. The atoms then move, by 16.5 amu^½ Å in mass-weighted distance, and give 3.60 eV to phonons, so the emission peaks at 3.35 eV. Of that relaxation, 0.38 eV is the correction for the cell's size, mostly for the ions' polarisation beyond it. The motion and its forces are only those within the cell. By the forces that set off that motion, the phonons' mean energy is 46 meV, and so the Huang–Rhys factor is 79. That makes the band 0.96 eV wide at half its height in the cold, and 1.14 eV at 300 K. The two states' parabolas cross 0.78 eV up, which is the classical barrier to capture without light. Any error in HSE06's gap passes into these energies.", "At a charge of +2 at least one starting structure didn't settle, or rearranged the whole cell, and is left out. Where Hf has a partly filled d or f shell, its levels are less sure, since r²SCAN misplaces such a shell.", "A hole traps itself beside it by 0.83 eV, and in the perfect crystal by 0.68 eV, both by VASP, so the defect hardly binds it, and the energy and levels at a charge of +1 aren't counted.", "These numbers aren't settled, and are only for information. With the Fermi level at the valence-band top, the formation energy came out at 3.16 eV at a charge of +2 and 0.94 eV at +1. A localised carrier's energy is from an orbital of the distorted cell without it, and moves with its band edge from r²SCAN to HSE06. Counted from the valence-band top, the runs put the level (+1/0) at 0.83 eV."]}, "run_times": {"this_property": ["Our DFT code, r²SCAN single point, 7 runs: from 3 s (9 atoms, 5×5×5 k-mesh) to 28 s (72 atoms, 1 k-point, spin-polarised, charged cell) on 4 vCPUs, summing to 1.8 min.", "Our DFT code, HSE06 single point with band energies (9 atoms, 4×4×4 k-mesh, bands at 3 k-points): 11 s on 16 vCPUs (AMD EPYC).", "Our DFT code, r²SCAN single point with band energies, 2 runs (9 atoms, 180 k-points): 4 s (bands at 4 k-points) and 6 s (bands at 18 k-points) on 4 vCPUs.", "Our DFT code, r²SCAN DFPT Γ-point phonons, permittivity and Born charges with their ground state (9 atoms, 5×5×5 k-mesh, 5×5×5 k-mesh for the density and further k-points of its own for the field's response): 11 s on 16 vCPUs (AMD EPYC).", "pydefect, finite-size charge corrections, 30 runs: 2 to 4 s each on 4 vCPUs (AMD EPYC), summing to 83 s.", "Its runs, timed or not, include those on the perfect crystal, and any on an element, but not those behind its hull of competing phases."]}}